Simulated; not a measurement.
{"formula": "NaCr(SeO4)2", "space_group": "C2/m", "property": "refractive index and optical absorption", "method": {"name": "r²SCAN by independent particles, moved to HSE06's gap, without excitons, local fields, phonons or spin–orbit coupling", "program": "dft", "known_error": "We have no test on magnets, and in our tests on 54 other crystals with direct gaps over 1.2 eV, it missed the refractive index measured below the gap by 3% on average."}, "notes": ["In a magnet one shift for all transitions is crude, and those within an ion's own shell, which colour many such crystals, are missing.", "The onsets share the error of HSE06's gap. In our tests on 44 magnetic insulators of 3d metals, HSE06 missed the measured gap, mostly an edge of absorption, by 0.7 eV on average, and was usually too wide.", "The remaining notes are on the crystal's structure and ground state.", "r²SCAN can choose the wrong magnetic order, or give one to a crystal that really has none."], "caution": "The crystal's structure or ground state is in some doubt; see the notes after the results.", "structure": {"cell": {"a": 8.169, "b": 5.408, "c": 7.089, "beta": 91.93}, "sites": [["Na", "2a", 0, 0, 0], ["Cr", "2c", 0, 0, 0.5], ["Se", "4i", 0.3637, 0, 0.7198], ["O", "4i", 0.2382, 0, 0.5324], ["O", "4i", 0.2841, 0, 0.9237], ["O", "8j", 0.0159, 0.2515, 0.296]], "relaxed_in": "r²SCAN", "starting_structure": "a calculated one from the Open Quantum Materials Database"}, "values": {"refractive_index_at_long_wavelengths": 1.76, "electronic_permittivity": 3.11, "refractive_index_at_589_nm": 1.79, "refractive_index_at_589_nm_by_polarisation": {"perpendicular to the bc plane": 1.77, "along b": 1.79, "along c": 1.81}, "birefringence_at_long_wavelengths": 0.031, "birefringence_at_589_nm": 0.03, "abbe_number": 43, "onset_of_direct_absorption_at_1_per_μm_eV": 4.95, "onset_above_band_gap_eV": 0.36, "onset_of_direct_absorption_at_10_per_μm_eV": 6.08, "direct_absorption_at_589_nm_per_μm": 0, "efficiency_of_an_ideal_solar_cell_0.5_μm_thick_by_direct_absorption_percent": 0.0}, "ground_state": {"method": "r²SCAN", "program": "dft", "energy_above_hull_meV_per_atom": 0, "magnetic_order": "antiferromagnetic"}, "notes_on_the_results": {"notes": ["Every transition is moved up by 1.91 eV, which makes the least direct gap 4.63 eV, as in HSE06. The band gap in HSE06 is 4.59 eV, and without phonons nothing is absorbed between the two.", "The transition across r²SCAN's least direct gap is forbidden or nearly so: its Kane energy 2|p|²/m is under 0.01 eV. No transition at that point up to 3.0 eV higher has a mean Kane energy of 1 eV.", "Direct absorption that is under 1 per μm, but can still matter in a thick piece, begins at the least direct gap of 4.63 eV.", "Some polarisation reaches 1 per μm at 4.90 eV, and at 5.83 eV all of them do, a spread of 0.93 eV. The first polarisation lies at 31° from b and the last at 10° from c, 67° apart. In between, the strongest absorption falls back to 0.61 per μm, at 5.24 eV.", "Up to 12 eV, the mean ε₂, smoothed by 0.1 eV, has peaks of 3.8 at 7.4 eV, 3.6 at 8.0 eV and 3.9 at 11.0 eV.", "The remaining notes are on the crystal's structure and ground state.", "Without a U, the gap in r²SCAN of a compound with moments on an open d shell can be several times too narrow."]}, "run_times": {"this_property": ["HSE06 single point with band energies (24 atoms, 30 k-points, bands at 7 k-points, spin-polarised): 1.8 min on 16 vCPUs (Intel Xeon).", "r²SCAN single point with independent-particle optics (24 atoms, 144 k-points, 72-point k-mesh for the optics, 182 bands, k·p interpolation between the k-points, spin-polarised): 44 s on 16 vCPUs (AMD EPYC).", "r²SCAN single point with independent-particle optics (24 atoms, 144 k-points, 1 k-point for the optics, 47 empty bands, spin-polarised): 78 s on 16 vCPUs (Intel Xeon).", "Together these used 61 vCPU-minutes."]}}